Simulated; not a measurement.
{"formula": "MnNi6Sn", "space_group": "P-6m2", "property": "electric field gradients and quadrupole couplings", "method": {"name": "r²SCAN", "program": "our DFT code", "known_error": "In our tests on 74 crystals, none a known magnet or with a U, 83 quadrupole couplings lay typically 10% from the measured ones, but small ones can be far off, and in four salts with nearly degenerate d orbitals Fe's Mössbauer splittings were mostly 1.6 to 3 times too large."}, "notes": ["The gradients are for atoms at rest. Vzz is the tensor's principal value of largest size. A coupling is the size of eQVzz/h, for the isotope's tabulated quadrupole moment Q (Stone, IAEA, INDC(NDS)-0833, 2021). A site's number counts its element's sites in the structure's order.", "Spin–orbit coupling is left out, which can move the gradients at and beside Sn. In our tests it moved some heavy elements' by next to nothing, and Bi's in Bi₂Se₃ by over half.", "The gradients are those of the magnetic state, whose order, uneven filling of the orbitals or slight distortion can give a site a gradient or an asymmetry that the structure's symmetry forbids. Where it makes a site's atoms differ, the largest is given. An NQR line leaves out the hyperfine field of that order, which would split it.", "The remaining notes are on the crystal's structure and ground state.", "r²SCAN can give a metal moments that are too large, or that the real one lacks, and can choose the wrong order."], "caution": "Some of these results are doubtful; see the notes after them.", "structure": {"cell": {"a": 5.166, "c": 4.152}, "sites": [["Mn", "1a", 0, 0, 0], ["Ni", "3j", 0.5084, 0.4916, 0], ["Ni", "3k", 0.829, 0.171, 0.5], ["Sn", "1d", "1/3", "2/3", 0.5]], "relaxed_in": "r²SCAN", "starting_structure": "a calculated one from the Alexandria database"}, "values": {"sites": {"Mn": {"Vzz_1e21_V_per_m2": 0.28, "asymmetry": 0.0, "Vzz_axis": "along c", "isotope": "55Mn", "quadrupole_coupling_size_MHz": 2.23, "highest_NQR_line_MHz": 0.669}, "Ni1": {"Vzz_1e21_V_per_m2": -0.22, "asymmetry": 0.9, "isotope": "61Ni", "quadrupole_coupling_size_MHz": 0.868, "highest_NQR_line_MHz": 0.489}, "Ni2": {"Vzz_1e21_V_per_m2": 0.98, "asymmetry": 0.14, "isotope": "61Ni", "quadrupole_coupling_size_MHz": 3.85, "highest_NQR_line_MHz": 1.93}, "Sn": {"Vzz_1e21_V_per_m2": 0.59, "asymmetry": 0.0}}}, "ground_state": {"method": "r²SCAN", "program": "our DFT code", "energy_above_hull_meV_per_atom": 58, "magnetic_order": "ferromagnetic"}, "notes_on_the_results": {"notes": ["By Löwdin's projections, Mn's d orbitals hold 5.60 electrons, and dxy + dx²−y² − (dxz + dyz)/2 − dz² is +0.02, with z along the axis of Vzz. These counts move charge from anions to cations, so they compare only between sites with like neighbours, and to about 0.03 electron. A positive imbalance makes Vzz more positive, but uneven p orbitals, which aren't counted, often outweigh it.", "The gradient at Ni1 and Ni2 is less sure than the known error says. In our repeats of gradients over 0.3 × 10²¹ V/m² that passed our other checks, our DFT code's and VASP's sizes differed by over a quarter at 17 of 48 sites of Ni and 12 of 44 of Ir, against 4% of all others.", "At Ni1, Ni2 and Sn, a coarser mesh of k-points may change the gradient by up to a quarter, or by 0.04 × 10²¹ V/m² where it is small.", "Where the asymmetry is near 1, Vzz's sign and axis say little."]}, "run_times": {"this_property": ["Our DFT code, r²SCAN single point with electric field gradients, 2 runs (8 atoms, spin-polarised): 1.8 min (2,205 k-points) and 1.8 min (5,120 k-points) on 16 vCPUs.", "Our DFT code, r²SCAN single point (8 atoms, 1,200 k-points, spin-polarised): 6.0 min on 4 vCPUs (Intel Xeon).", "Together these used 82 vCPU-minutes."]}}